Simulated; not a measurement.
{"formula": "RbCuBr3", "space_group": "I4/mmm", "property": "electric field gradients and quadrupole couplings", "method": {"name": "r²SCAN+U+rVV10 (U = 3 eV on Cu)", "program": "dft", "known_error": "In our tests on 74 crystals, none a known magnet or with a U, 83 quadrupole couplings lay typically 10% from the measured ones, but small ones can be far off, and in four salts with nearly degenerate d orbitals Fe's Mössbauer splittings were mostly 1.6 to 3 times too large."}, "notes": ["The gradients are for atoms at rest. Vzz is the tensor's principal value of largest size. A coupling is the size of eQVzz/h, for the isotope's tabulated quadrupole moment Q (Stone, IAEA, INDC(NDS)-0833, 2021). A site's number counts its element's sites in the structure's order."], "caution": "The crystal's structure or ground state is in some doubt; see the notes after the results.", "structure": {"cell": {"a": 7.235, "c": 10.702}, "sites": [["Rb", "4d", 0, 0.5, 0.25], ["Cu", "2a", 0, 0, 0], ["Cu", "2b", 0, 0, 0.5], ["Br", "4e", 0, 0, 0.2193], ["Br", "8h", 0.2665, 0.2665, 0]], "relaxed_in": "r²SCAN+U+rVV10 (U = 3 eV on Cu)", "starting_structure": "a calculated one from the Open Quantum Materials Database"}, "values": {"sites": {"Rb": {"Vzz_1e21_V_per_m2": 0.33, "asymmetry": 0.0, "isotope": "87Rb", "quadrupole_coupling_size_MHz": 1.06, "highest_NQR_line_MHz": 0.529}, "Cu1": {"Vzz_1e21_V_per_m2": -2.51, "asymmetry": 0.0, "Vzz_axis": "along c (towards a neighbouring Br)", "isotope": "63Cu", "quadrupole_coupling_size_MHz": 13.4, "highest_NQR_line_MHz": 6.68}, "Cu2": {"Vzz_1e21_V_per_m2": -6.12, "asymmetry": 0.0, "Vzz_axis": "along c", "isotope": "63Cu", "quadrupole_coupling_size_MHz": 32.6, "highest_NQR_line_MHz": 16.3}, "Br1": {"Vzz_1e21_V_per_m2": 32.9, "asymmetry": 0.0, "isotope": "79Br", "quadrupole_coupling_size_MHz": 246, "highest_NQR_line_MHz": 123}, "Br2": {"Vzz_1e21_V_per_m2": 48.3, "asymmetry": 0.06, "isotope": "79Br", "quadrupole_coupling_size_MHz": 360, "highest_NQR_line_MHz": 180}}}, "ground_state": {"method": "r²SCAN+U+rVV10", "program": "dft", "energy_above_hull_meV_per_atom": 0, "magnetic_order": "none"}, "notes_on_the_results": {"notes": ["By Löwdin's projections, Cu1's d orbitals hold 9.70 electrons, and dxy + dx²−y² − (dxz + dyz)/2 − dz² is +0.15, with z along the axis of Vzz; Cu2's d orbitals hold 9.62 electrons, and dxy + dx²−y² − (dxz + dyz)/2 − dz² is −0.31, with z along the axis of Vzz. These counts move charge from anions to cations, so they compare only between sites with like neighbours, and to about 0.03 electron. A positive imbalance makes Vzz more positive, but uneven p orbitals, which aren't counted, often outweigh it.", "At Rb, Br1 and Br2, a coarser mesh of k-points may change the gradient by up to a quarter, or by 0.04 × 10²¹ V/m² where it is small.", "The remaining notes are on the crystal's structure and ground state.", "The crystal comes out as a metal with its U, which suits insulators: a U favours moments, and an order of charges or orbitals that would open a gap can be missed."]}, "run_times": {"this_property": ["r²SCAN+U+rVV10 single point with electric field gradients, 2 runs (10 atoms): 12 s (1,568 k-points) and 28 s (9×9×9 k-mesh) on 16 vCPUs.", "r²SCAN+U+rVV10 single point (10 atoms, 7×7×7 k-mesh): 66 s on 4 vCPUs (Intel Xeon).", "Together these used 15 vCPU-minutes."]}}